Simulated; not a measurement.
{"formula": "SrFe(PO4)F2", "space_group": "P2_1/c", "property": "surface energy and band edges", "of": {"face": "(0 1 1)", "terminations": ["2 O, with PF (out of POF) at 0.80 Å and OF at 0.98 Å beneath it as cut", "O (out of POF), with F at 0.61 Å and SrPO at 1.32 Å beneath it as cut"]}, "method": {"name": "r²SCAN+U (U = 2.5 eV on Fe) on a slab", "program": "dft"}, "notes": ["The cut isn't flat, but goes round some atoms.", "The cut breaks 8.2 Sr–O (2.69 to 2.85 Å), 4.1 Fe–O (1.93 to 2.05 Å), 2.7 Fe–F (1.96 to 2.00 Å) and 2.7 Sr–F (2.55 to 2.57 Å) bonds per nm², for the two new faces together.", "The slab's two sides differ, so its energy and stress are their means, and any pair of numbers is in the order of the terminations.", "With a U, the d or f electrons at a face may have several states, and no other was sought.", "The slab is bare and stoichiometric. A learned potential (PET-OMat) chose its cut.", "The remaining notes are on the crystal's structure and ground state.", "In our tests on oxides, the gap in r²SCAN with a U missed measured ones by 0.5 eV on average, and was about as often too wide as too narrow.", "r²SCAN+U can choose the wrong magnetic order, or give one to a crystal that really has none."], "caution": "Some of these results are doubtful; see the notes after them.", "values": {"mean_surface_energy_J_per_m2": null, "ionisation_energy_eV": null, "electron_affinity_eV": null}, "structure": {"cell": {"a": 5.212, "b": 12.235, "c": 7.761, "beta": 117.8}, "sites": [["Sr", "4e", 0.1458, 0.2056, 0.6877], ["Fe", "2a", 0, 0, 0], ["Fe", "2d", 0.5, 0, 0.5], ["P", "4e", 0.3691, 0.6153, 0.3044], ["O", "4e", 0.2213, 0.6026, 0.4345], ["O", "4e", 0.2638, 0.7195, 0.1869], ["O", "4e", 0.2964, 0.1224, 0.0566], ["O", "4e", 0.3146, 0.5144, 0.1715], ["F", "4e", 0.1621, 0.5585, 0.7714], ["F", "4e", 0.3304, 0.1454, 0.4473]], "relaxed_in": "r²SCAN+U (U = 2.5 eV on Fe)", "starting_structure": "a measured one from the Crystallography Open Database", "slab": {"atoms": 216, "thickness_A": 18.0, "surface_cell": {"a": 10.42, "b": 14.12, "gamma": 96.5}}}, "ground_state": {"method": "r²SCAN+U", "program": "dft", "energy_above_hull_meV_per_atom": 0, "magnetic_order": "antiferromagnetic"}, "notes_on_the_results": {"notes": ["As cut, the slab has an electric field inside, from a polar cut or from charge that passes between its sides, and it wasn't relaxed. Another termination of this face needn't have one. Such a field tilts a slab's levels, and makes its energy depend on its thickness. So its figures are unreliable, and none is given as a value."], "on_the_method": {"known_error": "None applies, since it gives no value."}}, "run_times": {"this_property": ["The learned potential PET-OMat, first guess at the structure, which DFT may not use (72 atoms): 18 s on 4 vCPUs (AMD EPYC).", "The learned potential PET-OMat, screening and relaxations of candidate slabs, 7 runs: from 11 s (at most 96 atoms) to 15 min (at most 200 atoms, 4 faces) on 16 vCPUs, summing to 43 min.", "r²SCAN+U relaxation in a fixed cell, 6 runs (spin-polarised, cell with vacuum): from 2.0 min (72 atoms, 6 k-points, 8 steps) to 23 min (216 atoms, 8 k-points, 10 steps) on 16 vCPUs (AMD EPYC), summing to 56 min.", "r²SCAN+U single point, 14 runs (spin-polarised): from 29 s (72 atoms, 12 k-points) to 13 min (216 atoms, 12 k-points, cell with vacuum) on 16 vCPUs, summing to 50 min.", "r²SCAN+U single point with band energies, 4 runs (spin-polarised): from 29 s (72 atoms, 12 k-points, bands at 1 k-point) to 26 min (216 atoms, 12 k-points, bands at 14 k-points, cell with vacuum) on 16 vCPUs (AMD EPYC), summing to 46 min.", "HSE06 single point with band energies (72 atoms, 6 k-points, bands at 1 k-point, spin-polarised): 2.2 min on 32 vCPUs (AMD EPYC).", "HSE06 single point, 2 runs (spin-polarised, cell with vacuum): 4.0 min (72 atoms, 4 k-points) and 9.6 min (144 atoms, 2 k-points) on 16 vCPUs (AMD EPYC).", "HSE06 single point (144 atoms, 6 k-points, spin-polarised, cell with vacuum): 19 min on 32 vCPUs (Intel Xeon).", "Together these used 67 vCPU-hours.", "These runs were for 4 cuts of its faces together."]}}